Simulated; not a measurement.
{"series": "A free film of monoclinic (P2₁/c) HfO2 with (-111) faces, 5 layers of cations thick, at its crystal's own lattice, with n × (O added as a peroxide) on each face of the cell", "what_changes": "the number n", "about": "These values are gathered from the members' own records, and the series may have further members that aren't given here. A pair of members is compared in the methods that have both. The methods disagree on it if two put it in opposite orders, each by more than any stated margin, and it's otherwise too close to tell if one is within that margin. Signs are counted likewise. A percentage is null where the mean size is within the margin. Agreement between methods doesn't show that they're right.", "quantities": [{"quantity": "the mean surface energy of its two faces, against free O2 at 0 K, in J/m²", "methods_and_checks": ["Single points, in VASP unless another code is named, on r²SCAN+rVV10 structures that the learned potential PET-MAD searched, at 0 K with static nuclei. One-shot HSE06 is HSE06's energy and levels on r²SCAN+rVV10's orbitals, without self-consistency. It hasn't been checked against measurements. A search with twice the effort, from another seed, found a lower form, by over 0.02 J/m², in 3 of 34 films with an ending or moved ions that keep their phase. The largest gain was 0.09 J/m², or 8% of their mean surface energy. The records give the forms so found, but a film with no such start may have missed as much."], "members": [{"member": "n = 1", "r²SCAN+rVV10": 1.57, "r²SCAN": 1.367, "PBEsol": 1.232, "LDA": 1.331, "one-shot HSE06": 1.282}, {"member": "n = 4", "r²SCAN+rVV10": 2.376, "r²SCAN": 2.309, "PBEsol": 1.986, "LDA": 1.737, "one-shot HSE06": 2.399}], "agreement": {"margin": 0.02, "all methods": {"on_each_member's_sign": {"agree": 2, "disagree": 0}, "on_each_pair's_order": {"agree": 1, "disagree": 0}}, "r²SCAN against r²SCAN+rVV10": {"on_each_member's_sign": {"agree": 2, "disagree": 0}, "on_each_pair's_order": {"agree": 1, "disagree": 0}, "mean_difference": -0.135, "mean_absolute_difference_as_percent_of_the_mean_size": 6.8, "mean_absolute_difference_in_changes_between_members_as_percent_of_their_mean_size": 16.9}, "PBEsol against r²SCAN+rVV10": {"on_each_member's_sign": {"agree": 2, "disagree": 0}, "on_each_pair's_order": {"agree": 1, "disagree": 0}, "mean_difference": -0.364, "mean_absolute_difference_as_percent_of_the_mean_size": 18.4, "mean_absolute_difference_in_changes_between_members_as_percent_of_their_mean_size": 6.5}, "LDA against r²SCAN+rVV10": {"on_each_member's_sign": {"agree": 2, "disagree": 0}, "on_each_pair's_order": {"agree": 1, "disagree": 0}, "mean_difference": -0.439, "mean_absolute_difference_as_percent_of_the_mean_size": 22.3, "mean_absolute_difference_in_changes_between_members_as_percent_of_their_mean_size": 49.6}, "one-shot HSE06 against r²SCAN+rVV10": {"on_each_member's_sign": {"agree": 2, "disagree": 0}, "on_each_pair's_order": {"agree": 1, "disagree": 0}, "mean_difference": -0.132, "mean_absolute_difference_as_percent_of_the_mean_size": 7.9, "mean_absolute_difference_in_changes_between_members_as_percent_of_their_mean_size": 38.6}}}, {"quantity": "the film's energy over the compound's usual crystal, against free O2 at 0 K, in meV per cation", "methods_and_checks": ["Single points, in VASP unless another code is named, on r²SCAN+rVV10 structures that the learned potential PET-MAD searched, at 0 K with static nuclei. One-shot HSE06 is HSE06's energy and levels on r²SCAN+rVV10's orbitals, without self-consistency. It hasn't been checked against measurements. A search with twice the effort, from another seed, found a lower form, by over 0.02 J/m², in 3 of 34 films with an ending or moved ions that keep their phase. The largest gain was 0.09 J/m², or 8% of their mean surface energy. The records give the forms so found, but a film with no such start may have missed as much."], "members": [{"member": "n = 1", "r²SCAN+rVV10": 426.8, "r²SCAN": 371.6, "PBEsol": 335.0, "LDA": 361.8, "one-shot HSE06": 348.6}, {"member": "n = 4", "r²SCAN+rVV10": 646.1, "r²SCAN": 627.8, "PBEsol": 539.8, "LDA": 472.2, "one-shot HSE06": 652.2}], "agreement": {"margin": 3.0, "all methods": {"on_each_member's_sign": {"agree": 2, "disagree": 0}, "on_each_pair's_order": {"agree": 1, "disagree": 0}}, "r²SCAN against r²SCAN+rVV10": {"on_each_member's_sign": {"agree": 2, "disagree": 0}, "on_each_pair's_order": {"agree": 1, "disagree": 0}, "mean_difference": -36.8, "mean_absolute_difference_as_percent_of_the_mean_size": 6.9, "mean_absolute_difference_in_changes_between_members_as_percent_of_their_mean_size": 16.8}, "PBEsol against r²SCAN+rVV10": {"on_each_member's_sign": {"agree": 2, "disagree": 0}, "on_each_pair's_order": {"agree": 1, "disagree": 0}, "mean_difference": -99.1, "mean_absolute_difference_as_percent_of_the_mean_size": 18.5, "mean_absolute_difference_in_changes_between_members_as_percent_of_their_mean_size": 6.6}, "LDA against r²SCAN+rVV10": {"on_each_member's_sign": {"agree": 2, "disagree": 0}, "on_each_pair's_order": {"agree": 1, "disagree": 0}, "mean_difference": -119.0, "mean_absolute_difference_as_percent_of_the_mean_size": 22.3, "mean_absolute_difference_in_changes_between_members_as_percent_of_their_mean_size": 49.7}, "one-shot HSE06 against r²SCAN+rVV10": {"on_each_member's_sign": {"agree": 2, "disagree": 0}, "on_each_pair's_order": {"agree": 1, "disagree": 0}, "mean_difference": -36.0, "mean_absolute_difference_as_percent_of_the_mean_size": 7.9, "mean_absolute_difference_in_changes_between_members_as_percent_of_their_mean_size": 38.4}}}, {"quantity": "the film's gap, in eV", "methods_and_checks": ["Single points, in VASP unless another code is named, on r²SCAN+rVV10 structures that the learned potential PET-MAD searched, at 0 K with static nuclei. One-shot HSE06 is HSE06's energy and levels on r²SCAN+rVV10's orbitals, without self-consistency. The crystals' ionisation energies in HSE06, one-shot or self-consistent, against 9 from photoemission on oxides and GaN: 7% off on average (our mark is 10%), and 3 are too large in size; the changes between them are 71% off (mark 50%), and 24 of 27 go the right way. This missed our marks. A search with twice the effort, from another seed, found a lower form, by over 0.02 J/m², in 3 of 34 films with an ending or moved ions that keep their phase. The largest gain was 0.09 J/m², or 8% of their mean surface energy. The records give the forms so found, but a film with no such start may have missed as much. One-shot gaps are wider than self-consistent ones by 10% in TiO2, 32% in CeO2, and within 5% of them in our other compounds that had both."], "members": [{"member": "n = 1", "r²SCAN+rVV10": 4.07, "one-shot HSE06": 5.58}, {"member": "n = 4", "r²SCAN+rVV10": 2.76, "one-shot HSE06": 4.48}], "agreement": {"margin": 0.05, "one-shot HSE06 against r²SCAN+rVV10": {"on_each_member's_sign": {"agree": 2, "disagree": 0}, "on_each_pair's_order": {"agree": 1, "disagree": 0}, "mean_difference": 1.62, "mean_absolute_difference_as_percent_of_the_mean_size": 47.3, "mean_absolute_difference_in_changes_between_members_as_percent_of_their_mean_size": 16.0}}}, {"quantity": "the crystal's ionisation energy through the film's faces, as their mean, in eV", "methods_and_checks": ["Single points, in VASP unless another code is named, on r²SCAN+rVV10 structures that the learned potential PET-MAD searched, at 0 K with static nuclei. One-shot HSE06 is HSE06's energy and levels on r²SCAN+rVV10's orbitals, without self-consistency. The crystals' ionisation energies in HSE06, one-shot or self-consistent, against 9 from photoemission on oxides and GaN: 7% off on average (our mark is 10%), and 3 are too large in size; the changes between them are 71% off (mark 50%), and 24 of 27 go the right way. This missed our marks. A search with twice the effort, from another seed, found a lower form, by over 0.02 J/m², in 3 of 34 films with an ending or moved ions that keep their phase. The largest gain was 0.09 J/m², or 8% of their mean surface energy. The records give the forms so found, but a film with no such start may have missed as much. One-shot gaps are wider than self-consistent ones by 10% in TiO2, 32% in CeO2, and within 5% of them in our other compounds that had both."], "members": [{"member": "n = 1", "r²SCAN+rVV10": 7.47, "one-shot HSE06": 8.2}, {"member": "n = 4", "r²SCAN+rVV10": 8.95, "one-shot HSE06": 9.69}], "agreement": {"margin": 0.05, "one-shot HSE06 against r²SCAN+rVV10": {"on_each_member's_sign": {"agree": 2, "disagree": 0}, "on_each_pair's_order": {"agree": 1, "disagree": 0}, "mean_difference": 0.735, "mean_absolute_difference_as_percent_of_the_mean_size": 9.0, "mean_absolute_difference_in_changes_between_members_as_percent_of_their_mean_size": 0.7}}}, {"quantity": "the energy of the change from the bare film, against free O2 at 0 K, in eV for each (O added as a peroxide)", "methods_and_checks": ["Single points, in VASP unless another code is named, on r²SCAN+rVV10 structures that the learned potential PET-MAD searched, at 0 K with static nuclei. One-shot HSE06 is HSE06's energy and levels on r²SCAN+rVV10's orbitals, without self-consistency. It hasn't been checked against measurements. A search with twice the effort, from another seed, found a lower form, by over 0.02 J/m², in 3 of 34 films with an ending or moved ions that keep their phase. The largest gain was 0.09 J/m², or 8% of their mean surface energy. The records give the forms so found, but a film with no such start may have missed as much."], "members": [{"member": "n = 1", "r²SCAN+rVV10": 0.176, "r²SCAN": 0.283, "PBEsol": 0.146, "LDA": -0.179, "one-shot HSE06": 0.414}, {"member": "n = 4", "r²SCAN+rVV10": 0.592, "r²SCAN": 0.711, "PBEsol": 0.549, "LDA": 0.231, "one-shot HSE06": 0.862}], "agreement": {"margin": 0.03, "all methods": {"on_each_member's_sign": {"agree": 1, "disagree": 1}, "on_each_pair's_order": {"agree": 1, "disagree": 0}}, "r²SCAN against r²SCAN+rVV10": {"on_each_member's_sign": {"agree": 2, "disagree": 0}, "on_each_pair's_order": {"agree": 1, "disagree": 0}, "mean_difference": 0.113, "mean_absolute_difference_as_percent_of_the_mean_size": 29.4, "mean_absolute_difference_in_changes_between_members_as_percent_of_their_mean_size": 2.9}, "PBEsol against r²SCAN+rVV10": {"on_each_member's_sign": {"agree": 2, "disagree": 0}, "on_each_pair's_order": {"agree": 1, "disagree": 0}, "mean_difference": -0.0365, "mean_absolute_difference_as_percent_of_the_mean_size": 9.5, "mean_absolute_difference_in_changes_between_members_as_percent_of_their_mean_size": 3.1}, "LDA against r²SCAN+rVV10": {"on_each_member's_sign": {"agree": 1, "disagree": 1}, "on_each_pair's_order": {"agree": 1, "disagree": 0}, "mean_difference": -0.358, "mean_absolute_difference_as_percent_of_the_mean_size": 93.2, "mean_absolute_difference_in_changes_between_members_as_percent_of_their_mean_size": 1.4}, "one-shot HSE06 against r²SCAN+rVV10": {"on_each_member's_sign": {"agree": 2, "disagree": 0}, "on_each_pair's_order": {"agree": 1, "disagree": 0}, "mean_difference": 0.254, "mean_absolute_difference_as_percent_of_the_mean_size": 66.1, "mean_absolute_difference_in_changes_between_members_as_percent_of_their_mean_size": 7.7}}}, {"quantity": "the mean surface stress, in N/m", "methods_and_checks": ["Single points, in VASP unless another code is named, on r²SCAN+rVV10 structures that the learned potential PET-MAD searched, at 0 K with static nuclei. One-shot HSE06 is HSE06's energy and levels on r²SCAN+rVV10's orbitals, without self-consistency. It hasn't been checked against measurements. A search with twice the effort, from another seed, found a lower form, by over 0.02 J/m², in 3 of 34 films with an ending or moved ions that keep their phase. The largest gain was 0.09 J/m², or 8% of their mean surface energy. The records give the forms so found, but a film with no such start may have missed as much."], "members": [{"member": "n = 1", "r²SCAN+rVV10": 1.49}, {"member": "n = 4", "r²SCAN+rVV10": -1.93}]}]}